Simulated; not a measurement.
{"material": "amorphous Si₇₇Mg₂₃ oxynitride with 68% N", "nominal_atomic_percent": {"Mg": 9.91, "N": 38.7, "O": 18.21, "Si": 33.18}, "how_its_cells_were_made": "The learned potential PET-MAD-S 1.6 cooled 6 melts of about 101 atoms (starting temperature 3800 to 4200 K) at 83 to 92 K/ps, with its pressure corrected to DFT's, to 45% of their starting temperature, and then to 300 K in a few ps. VASP, in r²SCAN+rVV10 without spin, then relaxed each glass's atoms and volume at 0 K. Springs kept the hot anions from pairing. So fast a quench leaves more disorder than a real glass has, and the composition may really crystallise or unmix.", "cell": "Number 2 of 6. One cell's values scatter about the glass's.", "atoms_in_the_cell": {"Mg": 10, "N": 38, "O": 19, "Si": 33}, "structure": {"method": "A learned potential's quench, last relaxed in r²SCAN+rVV10 by our DFT code.", "cubic_cell_side_angstrom": 10.537, "positions_angstrom": {"Mg": [[0.72, 9.44, 9.82], [6.98, 9.52, 5.83], [6.9, 6.38, 5.22], [3.87, 5.26, 0.68], [2.46, 5.41, 4.91], [9.25, 6.35, 10.25], [4.83, 7.62, 3.62], [8.25, 1.13, 3.85], [3.32, 9.59, 1.43], [8.58, 0.75, 8.95]], "N": [[1.39, 3.69, 5.04], [5.67, 7.93, 5.49], [3.08, 6.57, 9.5], [10.08, 5.31, 6.21], [9.27, 4.8, 8.84], [3.49, 1.01, 3.62], [5.81, 5.43, 3.69], [8.87, 2.15, 1.89], [0.03, 2.46, 10.25], [3.92, 3.47, 2.49], [9.02, 9.78, 4.82], [1.9, 8.38, 2.05], [0.49, 0.09, 1.03], [5.27, 8.38, 9.4], [5.64, 2.66, 4.71], [7.34, 5.4, 6.86], [7.47, 10.3, 1.37], [5.96, 1.81, 2.03], [2.33, 1.38, 8.68], [6.42, 0.14, 4.06], [1.02, 2.39, 2.55], [0.82, 2.81, 7.45], [7.33, 1.98, 9.98], [0.99, 10.1, 3.75], [2.09, 5.76, 1.37], [5.49, 6.5, 1.15], [9.59, 8.62, 2.19], [1.5, 0.5, 5.91], [7.37, 9.76, 8.12], [3.33, 1.44, 0.9], [9.56, 4.18, 3.65], [9.83, 4.82, 0.91], [2.87, 9.54, 9.92], [7.71, 7.76, 10.44], [8.73, 6.84, 4.39], [5.71, 3.26, 7.75], [5.03, 0.78, 9.29], [3.31, 7.9, 7.4]], "O": [[3.43, 9.24, 5.0], [6.29, 5.71, 9.36], [4.96, 9.94, 7.09], [0.82, 6.33, 3.87], [0.47, 7.37, 10.07], [4.97, 9.17, 2.27], [3.25, 6.57, 3.64], [7.42, 4.47, 1.78], [2.09, 5.37, 6.95], [1.25, 4.79, 9.61], [4.11, 4.33, 5.37], [3.62, 2.01, 6.47], [8.91, 7.35, 8.01], [4.62, 5.56, 7.48], [10.41, 0.46, 8.44], [9.94, 1.71, 4.69], [9.22, 9.46, 9.96], [7.23, 8.34, 3.08], [4.98, 3.33, 10.37]], "Si": [[2.47, 10.46, 4.57], [8.99, 3.99, 2.04], [6.38, 5.59, 2.18], [8.52, 9.03, 0.91], [7.41, 1.49, 1.07], [3.35, 0.66, 9.78], [4.67, 2.51, 1.21], [5.3, 1.33, 3.69], [2.12, 1.69, 6.98], [1.58, 6.21, 10.38], [8.9, 5.62, 7.46], [0.62, 9.42, 2.23], [8.8, 8.36, 3.74], [0.68, 1.8, 8.85], [6.43, 9.7, 2.65], [0.28, 3.03, 4.01], [10.53, 0.14, 4.99], [4.36, 8.63, 6.23], [0.01, 1.68, 1.27], [4.83, 3.03, 6.23], [3.19, 6.23, 7.79], [10.3, 4.15, 9.99], [2.69, 2.08, 2.47], [1.96, 6.81, 2.65], [5.84, 2.33, 9.23], [9.93, 5.7, 4.5], [0.83, 4.23, 6.56], [6.1, 5.03, 7.88], [4.89, 4.04, 3.92], [8.25, 8.52, 8.89], [3.56, 8.22, 9.12], [5.72, 9.87, 8.56], [6.12, 7.1, 10.22]]}}, "density": {"method": "The volume that VASP's r²SCAN+rVV10 gave after the learned potential's quench.", "known_error": "It was 4% from the measured density (root mean square) in 45 oxide glasses and dense films.", "g_per_cm3": 2.85}, "thermal_conductivity": {"method": "Calculated by the harmonic theory of Allen and Feldman, in r²SCAN+rVV10 without spin, by our plane-wave PAW DFT code. That relaxed the cell's atoms again at its volume, to 0.003 eV/Å, and found its force constants by perturbation theory, at 500 eV and Γ. They were interpolated to 4×4×4 wavevectors, with the long-ranged forces of the Born charges. A mode's diffusivity sums its couplings to the others by the heat flux, and we gave that sum's delta function a Gaussian's standard deviation of 1.6 meV, which is four spacings of the lower half of the modes. The modes have Bose–Einstein statistics, and the structure is frozen at every temperature. Anharmonicity, the long free paths of sound waves, any electrons' heat and a film's interfaces are left out.", "known_error": "It usually reads low, and it failed its check on films. For about 55 bulk oxide glasses at room temperature, it gave a median 0.8 of the measured value, and 0.65 to 1.1 for eight in ten. About a quarter of those were measured as diffusivities, which we multiplied by our own heat capacities. For 19 oxide and nitride films the median was 0.8 too, but that range was 0.5 to 1.6, and it predicted the changes between one laboratory's films no better than assuming none. In–Zn and In–Ga–Zn oxides read 0.45 to 0.75, and no oxide of Hf or Zr could be checked. Other temperatures are nearly unchecked, and the cold values can be much lower still, as Si₃N₄'s was at 100 K.", "cautions": ["Some of these results are doubtful; see the notes after them."], "at_300_k_w_per_m_k": 1.21, "along_x_y_and_z_at_300_k_w_per_m_k": [1.31, 1.12, 1.2], "by_temperature_w_per_m_k": {"100 K": 0.474, "150 K": 0.746, "200 K": 0.95, "250 K": 1.1, "300 K": 1.21, "400 K": 1.36, "500 K": 1.45, "600 K": 1.5}, "notes_on_the_results": {"cautions": ["In this cell, halving or doubling the Gaussian changes the value at 100 K by 11%."]}}, "dielectric_response": {"method": "Perturbation theory in r²SCAN+rVV10 by our DFT code, on a shifted 2×2×2 mesh, with the ions' part from the harmonic modes at Γ. One soft mode can dominate that part in a cell.", "known_error": "These weren't themselves checked against measurements. In 356 oxide cells both constants were a median 2% above those of a method in VASP, whose static constant erred by about 25% against measured oxides. That one was 1.6 to 1.8 times too high for five of nine films with much La or Zr, and only 0.4 to 0.6 of the four highest measured constants, those of Nb₂O₅, SrTa₂O₆, LaLuO₃ and a bismuth borate.", "electronic_dielectric_constant": 3.47, "static_dielectric_constant": 8.1, "mean_born_charges_e": {"Mg": 2.06, "N": -2.3, "O": -1.97, "Si": 3.16}}, "run_times": ["r²SCAN+rVV10 relaxation, perturbation theory with a field and Allen–Feldman sums in our DFT code (100 atoms): 362 s on 16 vCPUs (AMD EPYC)."]}